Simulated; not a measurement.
{"formula": "GeTe", "space_group": "R3m", "property": "point defect", "of": {"defect": "As on Te's site"}, "method": {"name": "HSE06 supercell at one k-point, with the atoms relaxed from where r²SCAN+rVV10 left them after a search in PBEsol, and corrected for its size, with r²SCAN+rVV10's changes of energy in a larger supercell of 100 atoms", "program": "VASP 6.6.1, with our DFT code for the band gap and the permittivities, and pydefect 0.10.1 for the correction", "known_error": "Only two deep acceptors' levels were checked, which were 0.06 and 0.13 eV deeper than measured; those tests had no larger supercell and no relaxation in the hybrid. This method failed a later check on impurities in Ge, which was that check's only host with a gap under 1 eV. It missed 9 of 19 measured levels, and we allowed at most a fifth. With each missed one put at a band edge, it was off by 31% of the gap on average, and a guess of mid-gap by 24%. That leaves out 11 more, which it hadn't settled or hadn't been run for."}, "notes": ["Charges from +1 to −1 were calculated, in a supercell of 50 atoms whose images lie 10.8 Å apart. There, at one mean-value k-point, away from Γ, VASP relaxed 16 defect structures with PBEsol, and then, with r²SCAN+rVV10, the best at each charge that the defect held. A relaxation stops, often at its first step in the second functional, once it is predicted to gain under 4 meV more in the first or 8 meV in the second, and that gain is counted. One that runs out of steps may have up to 50 meV left. The size correction (after Kumagai and Oba) uses a static permittivity of 39 to 104 by axis.", "Only the nearest neighbours are listed, so longer bonds may be left out.", "A shallow level's depth isn't the hybrid's own, since the model takes its mass and permittivity from the study in r²SCAN.", "The remaining notes are on the crystal's structure and ground state.", "A real form can lie above another if it is made at high pressure or temperature. DFT can also misrank two forms, as r²SCAN puts rutile above anatase, and hcp Co above bcc.", "Without spin–orbit coupling, a narrow gap in r²SCAN+rVV10 of a compound of Sb, Te, Hg or Tl can be too wide as well as too narrow."], "caution": "Some of these results are doubtful; see the notes after them.", "values": {"host_band_gap_eV": 0.73, "stable_charges": [0, -1], "transition_levels": [{"charges": "0/-1", "above_valence_band_eV": 0.0, "below_conduction_band_eV": 0.73, "kind": "shallow acceptor"}]}, "structure": {"cell": {"a": 4.172, "c": 10.81}, "sites": [["Ge", "3a", 0, 0, 0], ["Te", "3a", 0, 0, 0.4677]], "relaxed_in": "r²SCAN+rVV10", "starting_structure": "a calculated one from the Materials Project"}, "ground_state": {"method": "r²SCAN+rVV10", "program": "our DFT code", "energy_above_hull_meV_per_atom": 24, "magnetic_order": "none"}, "notes_on_the_results": {"notes": ["VASP then relaxed the perfect cell and three of the defect's structures in HSE06, on the same lattice but without dispersion forces. The perfect cell's atoms moved by up to 0.01 Å, which gained 0.02 eV, and the defect's structures were given the same moves beforehand. The valence-band top is the perfect cell's highest level, moved by r²SCAN's step from its k-point to the true top, and the gap of 0.7 eV is HSE06's by our DFT code. These values leave out spin–orbit coupling, which narrows the ground state's gap by 0.08 eV.", "With r²SCAN+rVV10, VASP also relaxed the states that are stable or nearly so in a larger supercell, of 100 atoms whose images lie 14.0 Å apart, and corrected them likewise. That changed their energies by −0.05 eV at −1. HSE06 wasn't run in that cell, and its energies at those charges are given the same changes.", "As the Fermi level rises through the gap, the defect's charge goes from 0 to −1. (0/−1) is shallow: no deeper state of its hole was found, and a hydrogen-like model with a calculated band mass of 0.18 free-electron masses binds it by under 0.01 eV. No positive state was found to be stable in the gap (though the crossing (+1/−1) lies only 0.37 eV inside the valence band).", "Counting from the valence-band top, the study from r²SCAN+rVV10's energies, in the same gap, has (0/−1) shallow, under 0.01 eV from the valence-band top by a hydrogen-like model.", "At a charge of −1, it has 6 Ge at 2.59 to 3.09 Å, where Te had 6 Ge at 2.80 to 3.24 Å.", "At a charge of +1 it can rearrange, but the best such structure that was found misses being stable by 0.73 eV where it comes nearest: it has 5 Ge at 2.51 to 3.10 Å, where Te had 6 Ge at 2.80 to 3.24 Å (of which 1 Ge is now 4.03 Å away), and lies 0.8 Å off the site.", "In HSE06 some of the charge is in a band at a charge of 0, so that state is left out.", "The defect's own relaxation in HSE06 gained 0.07 eV at +1 and 0.00 eV at −1.", "These further numbers aren't settled. A state at a charge of 0 isn't counted, since some of the charge is in a band. If it is counted, then by HSE06's own states, at +1, 0 and −1, (0/−1) lies 0.29 eV inside the valence band. The energy of so spread a hole depends on the cell. At its one k-point, the perfect crystal's highest filled level lies 0.41 eV below the valence-band top, and the hole gains up to 0.10 eV by exchange with itself.", "The functionals r²SCAN+rVV10, HSE06 and DD-RSH-CAM agree that this defect can turn negative (an acceptor level), and that it is stable at a charge of 0 and −1. A level counts here however deep it is, and needn't dope the crystal. The one level that can be compared is (0/−1): r²SCAN+rVV10, HSE06 and DD-RSH-CAM make it shallow by the same hydrogen-like model, and differ by under 1% of the gap. These results aren't independent: each hybrid starts from r²SCAN+rVV10's structures and spins and tries no other charge, and r²SCAN+rVV10 takes HSE06's band edges.", "The remaining notes are on the crystal's structure and ground state.", "The crystal lies 24 meV per atom above another structure of this formula, one from Alexandria in space group R-3m, whose strongest bonds, judged by their lengths, form layers."]}, "run_times": {"this_property": ["Our DFT code, r²SCAN single point, 2 runs (2 atoms): 4 s (9×9×9 k-mesh) and 7 s (196 k-points) on 4 vCPUs (Intel Xeon).", "Our DFT code, r²SCAN single point with band energies, 4 runs (2 atoms): from 4 s (432 k-points, bands at 45 k-points) to 12 s (432 k-points, bands at 249 k-points) on 4 vCPUs, summing to 24 s.", "Our DFT code, HSE06 single point with band energies (2 atoms, 7×7×7 k-mesh, bands at 8 k-points): 24 s on 16 vCPUs (AMD EPYC).", "Our DFT code, r²SCAN DFPT Γ-point phonons, permittivity and Born charges with their ground state (2 atoms, 9×9×9 k-mesh, 18×18×18 k-mesh for the density and further k-points of its own for the field's response): 2.0 min on 4 vCPUs (AMD EPYC).", "pydefect, finite-size charge corrections, 18 runs: 1 to 4 s each on 4 vCPUs, summing to 44 s.", "Its runs, timed or not, include those on the perfect crystal, and the semilocal search for the defect's structures."]}}